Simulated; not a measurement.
{"formula": "RbScCr2O8", "space_group": "P-3m1", "property": "phonon spectrum", "method": {"name": "harmonic phonons by finite displacements in r²SCAN", "program": "Our DFT code for the forces and phonopy 4.13 for the interpolation, with our own scripts for the force constants and sums", "known_error": "In our tests of r²SCAN, 11 of 136 crystals with a measured structure had an imaginary mode, and in 7 crystals whose lowest mode was at 20i to 73i cm⁻¹, VASP's lay within 9 cm⁻¹ of it."}, "notes": ["The force constants are from frozen waves at 4 distinct wavevectors, on a superlattice that is at least 11 Å across.", "The LO–TO splitting is from Born charges and ε∞ found by perturbation theory in our DFT code with r²SCAN.", "The optical frequencies at Γ are without the shift of the longitudinal modes.", "The zone's boundary is listed only where a wave doubles the cell.", "The dispersion's lines are in the reciprocal axes of the conventional cell, and run from Γ up to the wave that doubles the primitive cell. A point with * is interpolated, which is least sure for the lowest branches, and can make a real mode imaginary. At ζ = 0 the longitudinal modes have their shift for that direction.", "A negative frequency is an imaginary one.", "The remaining notes are on the crystal's structure and ground state.", "In a chromate or an alkali metal's vanadate, the gap in r²SCAN can be too wide, as four were by 15 to 23% in our tests."], "caution": "Some of these results are doubtful; see the notes after them.", "structure": {"cell": {"a": 5.569, "c": 7.638}, "sites": [["Rb", "1a", 0, 0, 0], ["Sc", "1b", 0, 0, 0.5], ["Cr", "2d", "1/3", "2/3", 0.2643], ["O", "2d", "1/3", "2/3", 0.0555], ["O", "6i", 0.1713, 0.8287, 0.3342]], "relaxed_in": "r²SCAN", "starting_structure": "a calculated one from the Materials Cloud three-dimensional crystals database, as copied in the data set Massive Atomic Diversity"}, "values": {"has_imaginary_modes": true, "most_imaginary_frequency_cm-1": -25, "most_imaginary_at": "Γ", "highest_frequency_cm-1": 1046, "optical_frequencies_at_gamma_cm-1": [-25, 55, 55, 60, 60, 89, 108, 121, 121, 163, 163, 187, 249, 249, 331, 334, 334, 358, 358, 398, 402, 420, 420, 425, 425, 858, 858, 866, 866, 942, 981, 997, 1039], "highest_longitudinal_frequency_at_gamma_cm-1": 1045, "frequencies_at_zone_boundary_cm-1": {"A": [-24, 25, 25, 41, 41, 54, 67, 67, 89, 101, 132, 132, 148, 148, 190, 254, 254, 334, 334, 347, 358, 358, 398, 416, 416, 428, 428, 436, 858, 858, 866, 866, 972, 981, 1038, 1046], "L": [12, 51, 62, 67, 68, 92, 107, 109, 141, 144, 146, 156, 168, 181, 182, 249, 268, 314, 316, 332, 337, 364, 379, 382, 417, 419, 422, 445, 865, 869, 897, 944, 952, 1000, 1003, 1043], "M": [38, 39, 42, 52, 66, 100, 109, 117, 141, 143, 145, 148, 171, 181, 184, 253, 266, 316, 317, 332, 337, 363, 381, 386, 414, 421, 422, 447, 865, 869, 891, 949, 954, 997, 1007, 1046]}, "dispersion_cm-1": {"(ζ, 0, 0)": {"ζ = 0": [-25, 0, 0, 0, 55, 55, 60, 62, 89, 108, 121, 127, 163, 163, 187, 249, 321, 331, 334, 352, 358, 358, 398, 402, 420, 420, 425, 443, 858, 858, 866, 942, 981, 997, 1013, 1039], "ζ = 1/4*": [31, 33, 39, 55, 64, 89, 91, 95, 106, 116, 141, 146, 158, 158, 178, 252, 305, 324, 326, 343, 347, 362, 384, 392, 416, 419, 424, 449, 861, 868, 876, 944, 966, 996, 1013, 1043], "ζ = 1/2": [38, 39, 42, 52, 66, 100, 109, 117, 141, 143, 145, 148, 171, 181, 184, 253, 266, 316, 317, 332, 337, 363, 381, 386, 414, 421, 422, 447, 865, 869, 891, 949, 954, 997, 1007, 1046]}, "(ζ, ζ, 0)": {"ζ = 0": [-25, 0, 0, 0, 55, 55, 60, 62, 89, 108, 121, 127, 163, 163, 187, 249, 321, 331, 334, 352, 358, 358, 398, 402, 420, 420, 425, 443, 858, 858, 866, 942, 981, 997, 1013, 1039], "ζ = 1/3*": [29, 53, 53, 95, 95, 95, 119, 120, 120, 153, 155, 155, 166, 166, 181, 272, 285, 285, 323, 336, 336, 341, 379, 379, 412, 424, 424, 447, 873, 873, 889, 950, 950, 1002, 1002, 1042], "ζ = 1/2": [38, 39, 42, 52, 66, 100, 109, 117, 141, 143, 145, 148, 171, 181, 184, 253, 266, 316, 317, 332, 337, 363, 381, 386, 414, 421, 422, 447, 865, 869, 891, 949, 954, 997, 1007, 1046]}, "(0, 0, ζ)": {"ζ = 0": [-25, 0, 0, 0, 55, 55, 60, 60, 89, 120, 121, 121, 163, 163, 187, 249, 249, 334, 334, 349, 358, 358, 398, 420, 420, 425, 425, 435, 858, 858, 866, 866, 972, 981, 1039, 1045], "ζ = 1/4*": [-25, 24, 24, 35, 41, 41, 67, 67, 89, 112, 125, 125, 156, 156, 189, 252, 252, 334, 334, 348, 358, 358, 398, 418, 418, 427, 427, 435, 858, 858, 866, 866, 972, 981, 1039, 1046], "ζ = 1/2": [-24, 25, 25, 41, 41, 54, 67, 67, 89, 101, 132, 132, 148, 148, 190, 254, 254, 334, 334, 347, 358, 358, 398, 416, 416, 428, 428, 436, 858, 858, 866, 866, 972, 981, 1038, 1046]}}, "density_of_states": {"bin_width_cm-1": 100, "percent_of_modes": [19, 23, 5, 20, 11, 0, 0, 0, 9, 8, 6], "percent_imaginary": 0.1}, "mean_frequency_cm-1": null, "zero_point_energy_meV_per_atom": null, "vibrational_entropy_J_per_K_mol_atoms": null, "isochoric_heat_capacity_J_per_K_mol_atoms": null}, "ground_state": {"method": "r²SCAN", "program": "our DFT code", "energy_above_hull_meV_per_atom": 0, "magnetic_order": "none"}, "notes_on_the_results": {"notes": ["There are imaginary modes at 2 of the 4 wavevectors that were calculated. The lowest calculated mode is 25i cm⁻¹ at Γ. It has 100% of its kinetic energy on O, and moves the atoms mostly perpendicular to c. O moves furthest. So the crystal would distort at 0 K, unless zero-point motion prevents it. Heat can make such a structure stable, which harmonic phonons can't show.", "The sums over the modes don't count as values, since they need every mode to be real. With every imaginary mode taken as a real one of the same size, the sums over the zone give a mean frequency of 385 cm⁻¹, a zero-point energy of 71.6 meV per atom, and at 298 K an entropy of 24.2 and a heat capacity of 18.4 J/(K·mol of atoms). The lowest gap in the spectrum runs from 190 to 249 cm⁻¹."]}, "run_times": {"this_property": ["Our DFT code, r²SCAN single point (12 atoms, 144 k-points): 11 s on 4 vCPUs (AMD EPYC).", "Our DFT code, r²SCAN single point, 41 runs: from 9 s (12 atoms, 144 k-points) to 30 s (24 atoms, 72 k-points) on 16 vCPUs (AMD EPYC), summing to 12 min.", "Our DFT code, r²SCAN DFPT permittivity and Born charges with their ground state (12 atoms, 100 k-points, further k-points of its own for the field's response): 15 s on 16 vCPUs (AMD EPYC).", "phonopy, phonon spectrum and thermal properties from given force constants (12 atoms): 4 s on 4 vCPUs (AMD EPYC).", "phonopy, phonon density of states from given force constants (12 atoms): 3 s on 4 vCPUs (AMD EPYC).", "phonopy, phonon dispersion from given force constants (12 atoms): 2 s on 4 vCPUs (AMD EPYC).", "Together these used 3.4 vCPU-hours."]}}